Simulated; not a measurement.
{"formula": "SrCN2", "space_group": "R-3m", "property": "the gap and the moments in a hybrid functional", "method": {"name": "a hybrid functional, starting from the crystal as relaxed in r²SCAN", "program": "dft", "settings": {"hybrid": "r2SCAN0"}, "run_in": "r²SCAN0", "as_run": ["The DFT code calculated the crystal as relaxed in r²SCAN, with no atom moved, in r²SCAN0, which has 25% exact exchange at every range, with the rest of exchange and correlation from r²SCAN."], "in_general": "Bands and any moments are made self-consistent in the hybrid from the ground state's magnetic order, with atoms held and without spin–orbit coupling. The less a crystal screens, the more exact exchange it needs. In our tests against 125 nonmagnetic solids' measured gaps, HSE06 was mostly nearer where PBE0 gave under 5 eV, which averaged 0.5 too wide. PBE0 was nearer above. Beyond 6.5 eV both fell short. The DFT code gives the levels and the moments, and our own scripts find the band edges among them."}, "notes": ["The DFT code calculated the crystal as relaxed in r²SCAN, with no atom moved, in r²SCAN0, which has 25% exact exchange at every range, with the rest of exchange and correlation from r²SCAN."], "values": {"band_gap_by_r²SCAN0_in_eV": 5.23}, "structure": {"cell": {"a": 3.973, "c": 15.095}, "sites": [["Sr", "3a", 0, 0, 0], ["C", "3b", 0, 0, 0.5], ["N", "6c", 0, 0, 0.4185]], "relaxed_in": "r²SCAN", "starting_structure": "a measured one from the Crystallography Open Database"}, "notes_on_the_results": {"notes": ["Band gap (r²SCAN0): 5.23 eV, indirect, from the zone-boundary point k = (0, 0, 1.5) to Γ. The least direct gap is 6.22 eV, at a point near k = (0.02, 0, 0.67). r²SCAN's own gap is 3.55 eV, and its least direct gap is 4.50 eV. Here k is in the reciprocal axes of the conventional cell."]}, "run_times": {"this_calculation": ["r²SCAN0 single point with band energies (4 atoms, 108 k-points, bands at 3 k-points): 5 s on 16 vCPUs (AMD EPYC)."]}}